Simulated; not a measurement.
{"formula": "Co3Te8", "space_group": "R-3", "property": "plasma frequency and Fermi velocity", "method": {"name": "r²SCAN", "program": "The DFT code and BoltzTraP2 26.3.1", "known_error": "In our tests on 28 metals, its plasma frequencies missed the measured ones by 13% in the median and were mostly too high, most of all in the magnets Fe and FeSn, at 1.7 and 2.6 times the measured."}, "notes": ["BoltzTraP2 interpolated the bands from 376 irreducible k-points. The sums over the Fermi surface are at 300 K, without spin–orbit coupling. The plasma frequency is Drude's, unscreened. All electrons are taken to have one mean free path λ, which isn't calculated. Correlations that make electrons heavier are left out.", "These are the figures of the magnetic order that is given, and can change much with that order.", "The remaining notes are on the crystal's structure and ground state.", "r²SCAN can give a metal moments that are too large, or that the real one lacks, and can choose the wrong order."], "caution": "The crystal's structure or ground state is in some doubt; see the notes after the results.", "values": {"plasma_frequency_eV": 1.72, "rms_fermi_velocity_1e5_m_per_s": 3.81, "resistivity_times_mean_free_path_1e-16_ohm_m2": 66.4, "lowest_plasma_frequency_eV": 1.41, "highest_plasma_frequency_eV": 1.86, "resistivity_times_mean_free_path_along_best_axis_1e-16_ohm_m2": 58.3, "resistivity_times_mean_free_path_along_worst_axis_1e-16_ohm_m2": 92.0, "spin_polarisation_of_current_percent": 89}, "structure": {"cell": {"a": 9.087, "c": 10.841}, "sites": [["Co", "9d", 0.5, 0, 0.5], ["Te", "6c", 0, 0, 0.1329], ["Te", "18f", 0.0041, 0.2599, 0.6255]], "relaxed_in": "r²SCAN", "starting_structure": "a calculated one, made by putting other elements into a structure from the Materials Project or the Crystallography Open Database and relaxing it with the learned potential PET-OMat"}, "ground_state": {"method": "r²SCAN", "program": "dft", "energy_above_hull_meV_per_atom": 39, "magnetic_order": "ferromagnetic", "kind_of_order_is_decided_in_this_method": false}, "notes_on_the_results": {"notes": ["The plasma frequency is 1.86 eV in the ab plane and 1.41 along c, with a root mean square of 1.72.", "The resistivity times λ is 58.3 × 10⁻¹⁶ Ω m² in the ab plane and 92.0 along c, with a harmonic mean of 66.4.", "The mean plasma frequency is 1.68 eV for the majority spin and 0.40 eV for the minority spin, which add in squares. In these sums the two spins have 0.17 and 0.01 states per eV and atom, with root-mean-square velocities of 3.82 and 3.58 × 10⁵ m/s. With one relaxation time, the current's spin polarisation is 89%, in favour of the majority spin.", "The remaining notes are on the crystal's structure and ground state.", "The magnetic order is undecided, since the lowest states are too close to rank with confidence."]}, "run_times": {"this_property": ["r²SCAN single point with band energies, 5 runs (11 atoms, 432 k-points, spin-polarised): from 32 s (bands at 148 k-points) to 68 s (bands at 320 k-points) on 16 vCPUs, summing to 3.8 min.", "BoltzTraP2, band interpolation and Boltzmann transport, 3 runs (11 atoms): from 5 s (8 bands, 50 irreducible k-points) to 5 s (10 bands, 376 irreducible k-points) on 4 vCPUs (AMD EPYC), summing to 15 s.", "Together these used 62 vCPU-minutes."]}}